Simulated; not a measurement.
{"formula": "BaZnSn", "space_group": "P6_3/mmc", "property": "electric field gradients and quadrupole couplings", "method": {"name": "r²SCAN", "program": "dft", "known_error": "In our tests on 74 crystals, 83 quadrupole couplings of various elements lay typically 10% from the measured ones, and within 25% four times in five, though small ones can be far off."}, "notes": ["The gradients are for atoms at rest. Vzz is the tensor's principal value of largest size. A coupling is the size of eQVzz/h, for the isotope's tabulated quadrupole moment Q (Stone, IAEA, INDC(NDS)-0833, 2021). A site's number counts its element's sites in the structure's order.", "Spin–orbit coupling is left out, which can move the gradients at and beside Sn. In our tests it moved some heavy elements' by next to nothing, and Bi's in Bi₂Se₃ by over half.", "The remaining notes are on the crystal's structure and ground state.", "A crystal with this formula and space group has been made, but this one began from another, predicted structure, and needn't have the same arrangement of atoms."], "caution": "Some of these results are doubtful; see the notes after them.", "structure": {"cell": {"a": 4.671, "c": 20.128}, "sites": [["Ba", "2a", 0, 0, 0], ["Ba", "2b", 0, 0, 0.25], ["Zn", "4f", "1/3", "2/3", 0.1246], ["Sn", "4f", "1/3", "2/3", 0.6245]], "relaxed_in": "r²SCAN", "starting_structure": "a calculated one from the Alexandria database"}, "values": {"sites": {"Ba1": {"Vzz_1e21_V_per_m2": -2.5, "asymmetry": 0.0, "isotope": "137Ba", "quadrupole_coupling_size_MHz": 14.2, "highest_NQR_line_MHz": 7.12}, "Ba2": {"Vzz_1e21_V_per_m2": -5.08, "asymmetry": 0.0, "isotope": "137Ba", "quadrupole_coupling_size_MHz": 29.0, "highest_NQR_line_MHz": 14.5}, "Zn": {"Vzz_1e21_V_per_m2": 9.45, "asymmetry": 0.0, "Vzz_axis": "along c", "isotope": "67Zn", "quadrupole_coupling_size_MHz": 27.9, "highest_NQR_line_MHz": 8.37}, "Sn": {"Vzz_1e21_V_per_m2": -6.04, "asymmetry": 0.0}}}, "ground_state": {"method": "r²SCAN", "program": "dft", "energy_above_hull_meV_per_atom": 7, "magnetic_order": "none"}, "notes_on_the_results": {"notes": ["At Ba1, Ba2 and Sn, a coarser mesh of k-points may change the gradient by up to a quarter, or by 0.04 × 10²¹ V/m² where it is small.", "The remaining notes are on the crystal's structure and ground state.", "The crystal lies 7 meV per atom above another structure of this formula, a measured one (COD 1527804) in space group P6_3/mmc too but with its atoms arranged differently."]}, "run_times": {"this_property": ["r²SCAN single point with electric field gradients (12 atoms, 784 k-points): 24 s on 16 vCPUs (Intel Xeon).", "r²SCAN single point with electric field gradients (12 atoms, 363 k-points): 31 s on 4 vCPUs (Intel Xeon).", "Together these used 8.5 vCPU-minutes."]}}